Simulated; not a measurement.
{"formula": "Ca4CuZn3", "space_group": "Pmm2", "property": "relaxed structure and formation energy", "method": {"name": "r²SCAN", "program": "dft", "known_error": "On alloys and other crystals with few anions or none in our tests, it missed measured formation enthalpies by 0.05 eV per atom and volumes by 1.5% on average. Its competing phases and elements may have used one too. Put on one zero, their energies agreed within 0.13 meV per atom in nine of ten, but about one magnetic run in fifty ended in another state."}, "notes": ["A learned potential took the relaxation's first steps, and DFT finished it. No distortion of lower symmetry was looked for, except any that an order of spins or orbitals brings, so the crystal may be unstable against one.", "The hull is built from a list of measured and predicted phases of these elements, in the same method. Most of those were relaxed by a learned potential and then loosely by DFT, which in a few left the potential's cell as it was.", "In our tests the cohesive energies of 22 transition metals missed by 0.4 eV per atom on average, and a compound carries its elements' errors in proportion.", "The states at the Fermi level are averaged over about 0.1 eV.", "A label such as Ca1 counts that element's sites, in the structure's order.", "The formation energy is relative to fcc Ca, fcc Cu and hcp Zn.", "Our list of phases has no other structure of this formula, so none was compared."], "values": {"formation_energy_eV_per_atom": -0.214, "energy_above_hull_meV_per_atom": 2, "cohesive_energy_eV_per_atom": 2.29, "band_gap_eV": 0.0, "states_at_fermi_level_per_eV_per_atom": 0.67, "unenhanced_sommerfeld_coefficient_mJ_per_K2_per_mol_of_atoms": 1.59, "density_g_per_cm3": 3.41, "volume_Å3_per_atom": 25.57, "magnetic_order": "none", "dimensions_of_bonding": 3, "is_polar": true, "nearest_neighbours_Å": {"Cu–Zn": 2.5, "Zn–Zn": 2.57, "Ca–Cu": 3.04, "Ca–Zn": 3.07}, "neighbours": {"Ca1": "6 Zn (2 at 3.17 and 4 at 3.18 Å), 1 Cu at 3.26 Å and 6 Ca (4 at 3.81 and 2 at 3.92 Å)", "Ca2": "7 Zn (2 at 3.15, 4 at 3.18 and 1 at 3.30 Å) and 6 Ca (4 at 3.86 and 2 at 3.92 Å)", "Ca3": "2 Cu at 3.04 Å, 5 Zn (4 at 3.18 and 1 at 3.31 Å) and 6 Ca (2 at 3.81 and 4 at 3.86 Å)", "Ca4": "3 Zn (2 at 3.07 and 1 at 3.25 Å), 4 Cu at 3.19 Å and 6 Ca at 3.81 Å", "Cu": "2 Zn at 2.50 Å (120° apart) and 7 Ca (2 at 3.04, 4 at 3.19 and 1 at 3.26 Å)", "Zn1": "2 Cu at 2.50 Å (120° apart) and 7 Ca (2 at 3.07, 4 at 3.18 and 1 at 3.30 Å)", "Zn2 and Zn3": "2 Zn at 2.57 Å (115° apart) and 7 Ca at 3.15 to 3.31 Å"}, "lowest_mixture_of_other_formulas": [{"formula": "CaZn", "space_group": "Pnma", "share_of_atoms": 0.583, "formation_energy_eV_per_atom": -0.252, "structure_is_by_analogy": true}, {"formula": "Ca3Cu2Zn2", "space_group": "Pbcm", "share_of_atoms": 0.292, "formation_energy_eV_per_atom": -0.201, "structure_is_by_analogy": true}, {"formula": "Ca2Cu", "space_group": "Pnma", "share_of_atoms": 0.125, "formation_energy_eV_per_atom": -0.084, "structure_is_from": "the Materials Project"}], "energy_above_that_mixture_meV_per_atom": 2}, "structure": {"cell": {"a": 4.266, "b": 4.328, "c": 11.078}, "sites": [["Ca", "1a", 0, 0, 0], ["Ca", "1b", 0, 0.5, 0.2955], ["Ca", "1c", 0.5, 0, 0.5097], ["Ca", "1d", 0.5, 0.5, 0.7925], ["Cu", "1a", 0, 0, 0.7059], ["Zn", "1b", 0, 0.5, 0.5937], ["Zn", "1c", 0.5, 0, 0.2112], ["Zn", "1d", 0.5, 0.5, 0.0861]], "relaxed_in": "r²SCAN", "before_relaxation": {"source": "a calculated one from the Alexandria database", "space_group": "Pmm2", "cell": {"a": 4.121, "b": 4.461, "c": 11.278}, "sites": [["Ca", "1a", 0, 0, 0], ["Ca", "1b", 0, 0.5, 0.2983], ["Ca", "1c", 0.5, 0, 0.5112], ["Ca", "1d", 0.5, 0.5, 0.7935], ["Cu", "1a", 0, 0, 0.709], ["Zn", "1b", 0, 0.5, 0.5917], ["Zn", "1c", 0.5, 0, 0.2146], ["Zn", "1d", 0.5, 0.5, 0.0849]]}}, "notes_on_the_results": {"notes": ["The relaxed crystal is itself among the listed phases, one from Alexandria.", "No lower state came from starting with parallel spins. The first, coarse run had moments, which died in the relaxation."]}, "run_times": {"relaxation_and_ground_state": ["The learned potential PET-MAD, first guess at the structure, which DFT may not use (8 atoms): 13 s on 4 vCPUs (Intel Xeon).", "r²SCAN single point, 5 runs (8 atoms): from 16 s (168 k-points, light settings) to 77 s (60 k-points, spin-polarised) on 4 vCPUs (AMD EPYC), summing to 4.4 min.", "r²SCAN relaxation, 2 runs (8 atoms, 5 steps): 26 s (432 k-points) and 50 s (196 k-points, spin-polarised) on 16 vCPUs (AMD EPYC).", "r²SCAN single point with band energies (8 atoms, 240 k-points, bands at 207 k-points): 20 s on 16 vCPUs (AMD EPYC).", "Together these used 44 vCPU-minutes."]}}